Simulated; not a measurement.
{"material": "amorphous Sb₂₃Te₆₆Se₁₁", "family": "selector and phase-change alloys", "design": {"base": "Te", "second": "Sb", "second_percent": 23, "third": "Se", "third_percent": 11, "fourth": null, "fourth_percent": 0}, "nominal_atomic_percent": {"Sb": 23.0, "Se": 11.0, "Te": 66.0}, "method": "One cell of this glass, which learned potentials quenched from the melt and DFT then relaxed. One cell's values scatter about the glass's. The melts were cooled under a load, which was chosen to bring six trial glasses near their measured densities. So fast a quench leaves more disorder than a real glass has, and the composition may really crystallise or unmix. VASP then calculated the cells in r²SCAN+rVV10 at one k-point, without spin. A cell counts as relaxed if no force is over 0.15 eV/Å. A learned potential proposes how the ions follow a strain or a field, and directions in which it slides are pinned. That can leave one cell's modulus a fifth too high. The moduli are Voigt's averages, an upper bound. Neighbours are counted within 0.4 Å of the sum of their covalent radii but not across four-membered rings, and their means are over the atoms. The mean bond length averages each kind of bond's median. The formation energy is from the elements' crystals and molecules, whose runs had their own cutoff and k-meshes, with no correction. The electrons' responses are plain r²SCAN's. The spectrum is of independent electrons on a finer mesh, with the empty bands raised by HSE06's shift. Tauc's line is fitted where α is 100,000 to 400,000 per cm. The index is at 1550 nm, from that spectrum alone. The index leaves out the defects' absorption, below the Tauc gap or under 0.25 eV in r²SCAN. A nearly gapless cell's index can be a fifth from the others'.", "check_against_measurements": {"summary": "Against measurements on chalcogenide films and glasses, this method's mean error, and its root-mean-square error in a change, were: density 3% low and 4% (32 cases, and 1 with no value); Young's modulus 14% low and 20% (32 cases); index 7% high and 11% (18 cases); dielectric constant κ 4% high and 24% (8 cases, and 2 with no value); Tauc gap 22% low and 29% (27 cases). Over amorphous materials of all sorts, they were 1% high and 2% for 50 bond lengths, and 1% high and 13% for 53 coordination numbers. Between like materials the Tauc gap did no better than predicting no change. There were too few cases to judge dielectric constant κ. No formation energy or thermal conductivity was compared.", "properties": {"density": {"bar": "met", "least_change_taken_as_resolved": "10%"}, "Young's modulus": {"bar": "missed, with an error in a change of 20%, against a bar of 13% and 44% for predicting no change", "least_change_taken_as_resolved": "22%"}, "refractive index": {"bar": "missed, with an error in a change of 11%, against a bar of 3.5% and 22% for predicting no change", "least_change_taken_as_resolved": "13%"}, "mean bond length": {"bar": "missed, with an error in a change of 2.7% among films, against a bar of 2% and 22% for predicting no change", "least_change_taken_as_resolved": "4%"}, "mean coordination number": {"bar": "missed, with an error in a change of 13% (15% among films), against a bar of 10% and 69% for predicting no change", "least_change_taken_as_resolved": "17%"}}, "failed": {"Tauc gap, between like materials": "an error in a change of 29%, against a bar of 9% and 24% for predicting no change"}}, "atoms_in_the_cell": {"Sb": 22, "Se": 11, "Te": 64}, "density_g_per_cm3": 5.862, "youngs_modulus_gpa": 20.987, "mean_coordination": 2.577, "mean_bond_length_angstrom": 2.865, "formation_energy_ev_per_atom": 0.019, "bulk_modulus_gpa": 18.313, "shear_modulus_gpa": 8.016, "failures": [], "structure_from_the_learned_potential": {"cubic_cell_side_angstrom": 14.83, "positions_angstrom": {"Sb": [[4.08, 5.99, 8.965], [5.008, 5.754, 1.201], [14.752, 13.886, 6.782], [7.719, 11.935, 7.564], [4.654, 14.091, 1.309], [12.853, 13.857, 11.267], [4.112, 13.883, 8.69], [12.357, 1.517, 7.584], [2.613, 10.093, 0.812], [0.841, 6.646, 11.962], [2.502, 11.263, 4.562], [7.719, 9.778, 1.106], [11.507, 5.586, 12.295], [4.941, 8.052, 12.524], [7.903, 0.019, 9.307], [11.533, 1.361, 13.829], [13.125, 11.152, 1.172], [9.649, 13.11, 1.362], [8.982, 8.512, 12.291], [10.519, 10.935, 4.649], [5.181, 0.775, 12.098], [4.408, 2.495, 3.451]], "Se": [[12.298, 13.821, 8.092], [8.105, 11.807, 2.963], [0.024, 10.876, 5.522], [3.349, 7.266, 14.46], [6.125, 14.754, 7.32], [9.365, 13.089, 5.982], [9.772, 4.216, 13.847], [9.933, 10.762, 0.013], [7.461, 7.49, 14.146], [4.554, 11.599, 2.167], [5.769, 13.371, 10.759]], "Te": [[3.463, 1.515, 9.927], [11.592, 3.255, 10.082], [9.338, 1.286, 6.962], [7.393, 2.384, 10.698], [3.229, 4.106, 12.437], [12.022, 13.051, 3.239], [1.358, 4.407, 10.292], [0.423, 1.305, 8.415], [2.852, 14.068, 5.48], [0.66, 10.824, 12.089], [14.215, 4.757, 13.945], [1.035, 13.301, 10.73], [2.801, 14.163, 13.717], [13.497, 2.247, 11.906], [3.688, 11.16, 12.953], [9.233, 6.225, 10.665], [9.469, 9.703, 8.376], [11.12, 7.12, 6.301], [6.51, 9.509, 9.978], [10.859, 4.618, 1.271], [14.302, 8.409, 4.751], [12.176, 2.173, 1.646], [3.437, 2.553, 6.238], [0.706, 11.686, 8.451], [6.908, 4.227, 3.376], [2.585, 8.364, 3.38], [11.92, 10.265, 7.156], [0.034, 3.58, 5.353], [13.445, 14.107, 14.125], [8.833, 7.441, 2.602], [2.174, 0.546, 2.885], [6.493, 11.244, 13.511], [4.975, 2.347, 0.377], [5.588, 5.294, 11.616], [9.214, 3.943, 7.835], [5.38, 8.042, 2.99], [10.649, 4.518, 5.474], [7.977, 1.91, 0.576], [9.936, 14.337, 11.85], [9.668, 11.716, 10.817], [12.369, 11.034, 11.288], [5.832, 5.784, 5.353], [13.639, 5.486, 8.405], [14.808, 9.02, 14.402], [2.748, 4.739, 2.544], [6.544, 7.318, 8.315], [12.238, 8.955, 2.821], [13.298, 7.4, 10.454], [13.356, 1.319, 4.785], [6.162, 10.663, 5.538], [2.088, 1.812, 0.135], [13.52, 5.377, 3.711], [8.775, 8.268, 5.26], [3.864, 10.486, 7.067], [6.119, 14.701, 3.883], [2.895, 8.261, 10.308], [7.091, 13.885, 14.357], [0.872, 12.124, 1.895], [0.665, 7.56, 7.551], [2.678, 6.232, 6.27], [11.36, 7.975, 13.815], [8.577, 0.857, 3.063], [5.766, 3.62, 7.251], [0.026, 6.619, 1.11]]}}, "structure_relaxed_by_dft": {"cubic_cell_side_angstrom": 14.916, "positions_angstrom": {"Sb": [[4.172, 5.945, 9.127], [4.982, 5.88, 1.261], [14.819, 13.928, 6.929], [7.789, 12.071, 7.573], [4.612, 14.212, 1.254], [12.727, 13.836, 11.511], [4.458, 13.805, 8.723], [12.474, 1.597, 7.45], [2.488, 10.349, 0.654], [1.003, 6.585, 12.106], [2.467, 11.237, 4.502], [7.623, 9.974, 1.169], [11.654, 5.621, 12.379], [5.133, 7.996, 12.722], [8.243, 0.1, 9.246], [11.5, 1.385, 13.969], [13.086, 11.036, 1.157], [9.642, 13.222, 1.205], [9.067, 8.539, 12.496], [10.594, 11.082, 4.608], [5.468, 1.047, 11.861], [4.476, 2.576, 3.364]], "Se": [[12.324, 13.967, 8.025], [8.155, 11.983, 2.946], [0.182, 10.665, 5.747], [3.387, 7.404, 14.572], [6.375, 0.024, 7.359], [9.406, 13.207, 5.954], [9.884, 4.082, 13.792], [9.783, 10.822, 14.849], [7.42, 7.513, 14.287], [4.476, 11.735, 2.042], [6.242, 13.656, 10.791]], "Te": [[3.492, 1.286, 9.882], [11.692, 3.265, 10.031], [9.481, 1.437, 6.782], [7.639, 2.529, 10.545], [3.369, 3.911, 12.529], [12.041, 13.117, 3.132], [1.471, 4.329, 10.418], [0.341, 1.195, 8.647], [3.105, 14.626, 5.843], [0.442, 10.881, 12.165], [14.351, 4.75, 14.129], [0.811, 13.48, 10.898], [2.791, 14.296, 13.804], [13.443, 2.033, 11.833], [3.651, 11.468, 12.759], [9.47, 6.418, 10.682], [9.559, 9.825, 8.344], [11.281, 7.388, 6.148], [6.664, 9.511, 10.186], [10.721, 4.693, 1.198], [14.453, 8.184, 5.111], [11.879, 2.18, 1.781], [3.286, 2.528, 6.228], [0.847, 11.816, 8.657], [6.962, 4.271, 3.365], [2.511, 8.688, 3.138], [12.003, 10.44, 7.14], [0.058, 3.607, 5.329], [13.401, 14.161, 14.282], [8.551, 7.654, 2.826], [2.199, 0.606, 2.82], [6.353, 11.289, 13.464], [4.93, 2.402, 0.434], [5.718, 5.252, 11.957], [9.236, 4.107, 7.591], [5.453, 8.095, 3.083], [10.692, 4.788, 5.261], [7.827, 1.908, 0.489], [9.826, 14.218, 12.194], [9.634, 11.714, 10.83], [12.294, 10.955, 11.561], [5.854, 5.585, 5.529], [13.744, 5.348, 8.648], [14.826, 8.978, 14.44], [2.731, 4.855, 2.622], [6.582, 7.415, 8.408], [12.359, 8.98, 2.992], [13.571, 7.383, 10.574], [13.787, 1.186, 4.699], [6.27, 10.814, 5.464], [1.929, 1.799, 0.251], [13.541, 5.358, 3.703], [8.668, 8.438, 5.524], [3.957, 10.298, 6.85], [6.175, 14.909, 3.84], [2.97, 8.201, 10.385], [7.078, 13.947, 14.382], [0.669, 12.188, 1.929], [0.725, 7.47, 7.694], [2.831, 6.123, 6.438], [11.299, 7.79, 14.157], [8.681, 0.895, 2.962], [5.838, 3.407, 7.308], [0.027, 6.578, 1.191]]}}, "run_times": ["melt and quench on a learned NEP in LAMMPS, and an anneal on PET-MAD-S 1.6, 6 runs (97 to 103 atoms): 935 to 1,227 s each on 4 vCPUs (AMD EPYC).", "r²SCAN+rVV10 relaxation in VASP, 5 runs (97 to 103 atoms): 1,178 to 3,192 s each on 16 vCPUs (AMD EPYC).", "a step, with no result, 3 runs: 117 to 181 s each on 16 vCPUs (AMD EPYC).", "r²SCAN+rVV10 elastic constants in VASP, 5 runs (97 to 103 atoms): 1,056 to 1,933 s each on 16 vCPUs (AMD EPYC).", "HSE06 levels in VASP, 3 runs (97 to 103 atoms): 197 to 362 s each on 16 vCPUs (AMD EPYC, Intel Xeon).", "r²SCAN optical spectrum in VASP, 3 runs (97 to 103 atoms): 723 to 786 s each on 16 vCPUs (AMD EPYC)."]}